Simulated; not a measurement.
{"formula": "CrB2", "space_group": "P6/mmm", "property": "surface energy and work function", "of": {"face": "(1 0 -1 0)", "termination": "half a plane of Cr, with B at 0.85 Å beneath it as cut"}, "method": {"name": "r²SCAN on a slab", "program": "dft", "known_error": "In our r²SCAN tests on four faces of Fe and Ni, work functions were 0.25 to 1.0 eV too low, and Fe's mean surface energy matched measurement; other magnets' are untested."}, "notes": ["The slab was started in the crystal's magnetic order, and no other was tried at the face.", "The surface stress is rough: in our test on one face of a metal, it went from 0.8 to 1.9 N/m with the mesh and the thickness.", "The moments are sizes, for each element's outermost atoms, however deep those lie. Each is within a sphere whose radius is about 0.4 of its atom's shortest bond, so a change in that bond at the face changes the value by that alone.", "The cut leaves half of one plane on each side, and a face that ends in a whole plane can have very different values.", "The cut breaks 65.3 Cr–B (2.30 to 2.31 Å), 21.8 Cr–Cr (2.96 Å) and 10.9 B–B (1.70 Å) bonds per nm², for the two new faces together.", "The slab is bare and stoichiometric. A learned potential (PET-OMat) chose its cut and starting positions, from which r²SCAN relaxed it. A reconstruction may have been missed, and no other thickness was tried.", "The remaining notes are on the crystal's structure and ground state.", "A non-collinear magnetic order, of which none was calculated, may be lower.", "r²SCAN can give a metal moments that are too large, or that the real one lacks, and can choose the wrong order."], "caution": "The crystal's structure or ground state is in some doubt; see the notes after the results.", "structure": {"cell": {"a": 2.964, "c": 3.082}, "sites": [["Cr", "1a", 0, 0, 0], ["B", "2d", "1/3", "2/3", 0.5]], "relaxed_in": "r²SCAN", "starting_structure": "a measured one from the Crystallography Open Database", "slab": {"atoms": 36, "thickness_A": 15.3, "surface_cell": {"a": 2.98, "b": 6.16, "gamma": 90.0}}}, "values": {"surface_energy_J_per_m2": 2.85, "work_function_eV": 4.58, "tensile_surface_stress_averaged_over_directions_N_per_m": 3.2, "outer_atoms_move_out_from_slab_middle_A": {"Cr": -0.34}, "moment_within_spheres_of_topmost_atoms_μB": {"Cr": 1.92}, "their_moment_within_spheres_in_the_crystal_μB": {"Cr": 1.91}}, "measured": ["Measured on CrB2 (P6/mmm): work function 3.36 eV (thermionic constant term, thermionic emission).", "Measured on CrB2 (hexagonal, P6/mmm): work function 3.4 eV."], "ground_state": {"method": "r²SCAN", "program": "dft", "energy_above_hull_meV_per_atom": 0, "magnetic_order": "antiferromagnetic"}, "notes_on_the_results": {"notes": ["The remaining notes are on the crystal's structure and ground state.", "In its magnetic order, a distortion strains the crystal by up to 0.5%, which is averaged out in the structure that is given."]}, "run_times": {"this_property": ["The learned potential PET-OMat, first guess at the structure, which DFT may not use (6 atoms): 9 s on 4 vCPUs (Intel Xeon).", "The learned potential PET-OMat, screening and relaxations of candidate slabs, 3 runs (at most 96 atoms): from 29 s (1 face) to 2.0 min (12 faces) on 16 vCPUs, summing to 3.0 min.", "r²SCAN relaxation in a fixed cell, 4 runs (spin-polarised, cell with vacuum): from 3.0 min (24 atoms, 104 k-points, 5 steps) to 6.3 min (36 atoms, 78 k-points, 6 steps) on 16 vCPUs, summing to 18 min.", "r²SCAN single point, 7 runs (spin-polarised): from 14 s (6 atoms, 4,598 k-points) to 2.4 min (36 atoms, 130 k-points, cell with vacuum) on 16 vCPUs (AMD EPYC), summing to 9.3 min.", "Together these used 8.1 vCPU-hours.", "These runs were for 4 cuts of its faces together."]}}